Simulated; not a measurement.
{"formula": "Ca3InP3", "space_group": "Pnma", "property": "lattice thermal conductivity", "of": {"temperature_K": 300}, "method": {"name": "the phonons' Boltzmann equation with three-phonon, four-phonon and isotope scattering, and wave-like tunnelling between branches, on forces from r²SCAN", "program": "The DFT code, phono3py 4.13 and FourPhonon 1.3, with our own scripts for the force constants", "known_error": "In our test of r²SCAN near 300 K on 44 crystals that are bonded in three dimensions, it lay typically 13% above single crystals' measured values and 50% above polycrystals', and one in ten was off by a factor of 2."}, "notes": ["The crystal is taken as perfectly ordered, and any mixing of its elements on one kind of site, as in a solid solution, would usually lower the conductivity, and greatly if their masses differ widely.", "The conductivity is a mean over directions, for the perfect lattice as it is at 0 K, whether or not that survives to this temperature.", "The force constants were fitted to the forces in 50 randomly displaced supercells, with Born charges found by perturbation theory with r²SCAN.", "The strongest bonds set the cubic forces' share, which says little of a loosely held atom.", "The carriers' medians are weighted by the heat that each mode carries, and that of the free path needn't be the product of the other two. These medians follow whichever modes still carry the heat, so more scattering can raise them.", "The carriers' speed along a direction is only its part that way, and the figures that name no direction are of the mean.", "Branches are counted from the lowest at each wavevector.", "The phonons' mesh has 195 wavevectors, and a listed mode's share of the heat is that of all its equivalent wavevectors together. The modes nearest Γ also stand for the longer waves that the mesh misses, so their shares, and those of the lowest frequencies, depend on the mesh.", "Tunnelling between branches is in the conductivity, and is left out of the shares of the heat and of the medians.", "The grains' walls are taken to scatter every phonon. The values by axis within one grain have the bulk crystal's tunnelling.", "An element's sites are numbered in the order in which the structure lists them.", "Wavevectors q are in the reciprocal axes of the conventional cell.", "The remaining notes are on the crystal's structure and ground state.", "The gap in r²SCAN is typically 20 to 30% too narrow, by our tests."], "structure": {"cell": {"a": 12.064, "b": 4.145, "c": 13.512}, "sites": [["Ca", "4c", 0.0665, 0.25, 0.1016], ["Ca", "4c", 0.2698, 0.25, 0.2896], ["Ca", "4c", 0.3471, 0.25, 0.0053], ["In", "4c", 0.0508, 0.25, 0.7], ["P", "4c", 0.0511, 0.25, 0.367], ["P", "4c", 0.1028, 0.25, 0.8865], ["P", "4c", 0.2526, 0.25, 0.6287]], "relaxed_in": "r²SCAN", "starting_structure": "a calculated one from the Materials Project"}, "values": {"conductivity_W_per_m_K": 2.2, "conductivity_by_axis_W_per_m_K": {"a": 1.6, "b": 3.3, "c": 1.8}, "isotopically_pure_conductivity_W_per_m_K": 2.3, "conductivity_in_100_nm_grains_W_per_m_K": 1.7, "conductivity_by_axis_within_one_100_nm_grain_W_per_m_K": {"a": 1.2, "b": 2.5, "c": 1.3}, "frequency_below_which_heat_is_carried_in_100_nm_grains_cm-1": {"50%": 60, "90%": 167}, "percent_of_heat_by_the_lowest_three_branches_in_100_nm_grains": 46, "lattice_thermal_diffusivity_mm2_per_s": 1.4, "isochoric_heat_capacity_MJ_per_m3_K": 1.59, "heat_carriers": {"median_free_path_nm": 26, "median_speed_km_per_s": 2.7, "median_lifetime_ps": 8.9, "percent_of_heat_capacity_that_carries_half_the_heat": 0.66}, "heat_carriers_along_the_best_direction": {"median_speed_km_per_s": 2.0, "median_lifetime_ps": 7.2, "percent_of_heat_capacity_that_carries_half_the_heat": 0.64}, "heat_carriers_along_the_worst_direction": {"median_speed_km_per_s": 1.8, "median_lifetime_ps": 13, "percent_of_heat_capacity_that_carries_half_the_heat": 0.24}, "frequency_below_which_heat_is_carried_cm-1": {"50%": 47, "90%": 150}, "percent_of_heat_by_frequency_cm-1": {"0 to 20": 6, "20 to 40": 35, "40 to 60": 19, "60 to 80": 15, "80 to 100": 5, "100 to 120": 4, "120 to 140": 5, "140 to 160": 3, "160 to 180": 2, "180 to 200": 2, "over 200": 4}, "percent_of_heat_by_branch": {"1": 21, "2": 19, "3": 18, "4": 4, "5": 7, "6": 1, "7 to 84": 30}, "modes_that_carry_the_most_heat": [{"branch": 3, "at": "q = (0, 1/13, 0)", "equivalent_wavevectors": 2, "frequency_cm-1": 37, "speed_km_per_s": 5.8, "lifetime_ps": 39, "percent_of_heat": 6.8}, {"branch": 3, "at": "q = (1/5, 1/13, 0)", "equivalent_wavevectors": 4, "frequency_cm-1": 46, "speed_km_per_s": 5.3, "lifetime_ps": 13, "percent_of_heat": 3.3}, {"branch": 3, "at": "q = (1/5, 0, 0)", "equivalent_wavevectors": 2, "frequency_cm-1": 27, "speed_km_per_s": 4.7, "lifetime_ps": 29, "percent_of_heat": 2.8}, {"branch": 1, "at": "q = (1/5, 1/13, 0)", "equivalent_wavevectors": 4, "frequency_cm-1": 26, "speed_km_per_s": 2.9, "lifetime_ps": 32, "percent_of_heat": 2.4}, {"branch": 2, "at": "q = (1/5, 0, 0)", "equivalent_wavevectors": 2, "frequency_cm-1": 18, "speed_km_per_s": 3.1, "lifetime_ps": 51, "percent_of_heat": 2.3}, {"branch": 5, "at": "q = (1/5, 1/13, 1/3)", "equivalent_wavevectors": 8, "frequency_cm-1": 60, "speed_km_per_s": 3.9, "lifetime_ps": 7.5, "percent_of_heat": 2.1}, {"branch": 1, "at": "q = (0, 1/13, 0)", "equivalent_wavevectors": 2, "frequency_cm-1": 20, "speed_km_per_s": 3.2, "lifetime_ps": 37, "percent_of_heat": 2.1}, {"branch": 2, "at": "q = (1/5, 1/13, 1/3)", "equivalent_wavevectors": 8, "frequency_cm-1": 37, "speed_km_per_s": 2.8, "lifetime_ps": 14, "percent_of_heat": 2.0}], "heat_capacity_weighted_anharmonic_linewidth_percent_of_frequency": 1.9, "cubic_forces_at_classical_thermal_displacements_percent_of_harmonic": 19, "four_phonon_percent_of_heat_carrying_phonons_scattering": 7, "tunnelling_percent_of_conductivity": 11}, "ground_state": {"method": "r²SCAN", "program": "dft", "energy_above_hull_meV_per_atom": 0, "magnetic_order": "none"}, "notes_on_the_results": {"notes": ["The conductivity would be 7% higher without four-phonon scattering, and 1% lower in the relaxation-time approximation.", "Our own correction for the longest sound waves, which phono3py's mesh samples poorly, gives 14% of the conductivity.", "Tunnelling isn't calculated again for the mean values without four-phonon scattering, with one isotope of each element and in grains, but is held at 0.25 W/(m K).", "By the fitted force constants, the lowest optical mode at Γ is 56 cm⁻¹, moving the atoms mostly along a, with 46% of its kinetic energy on In, 30% on Ca (12% on Ca2 and 11% on Ca1) and 24% on P; and the lowest mode of the waves that double the cell, at q = (0, 0, 1/2), is 38 cm⁻¹, moving the atoms mostly along a, with 40% of its kinetic energy on In, 34% on Ca (12% on Ca1 and 11% on Ca2) and 27% on P. Under 40 cm⁻¹ the fit can be off by tens of cm⁻¹, and can hide a weak instability.", "A separate calculation of its harmonic spectrum, by frozen waves, found no imaginary mode at its own wavevectors."]}, "run_times": {"this_property": ["Drawing of randomly displaced supercells: 2 s on 4 vCPUs (AMD EPYC).", "r²SCAN single point, 54 runs: from 17 s (84 atoms, 4 k-points) to 99 s (140 atoms, 2×2×2 k-mesh) on 16 vCPUs, summing to 33 min.", "r²SCAN DFPT permittivity and Born charges with their ground state (28 atoms, 40 k-points, 176-point k-mesh for the density and further k-points of its own for the field's response): 4.3 min on 16 vCPUs (AMD EPYC).", "phono3py and FourPhonon, phonon Boltzmann transport with three-phonon scattering and randomly sampled four-phonon processes, after a fit of force constants to given forces (28 atoms, 195 three-phonon q-points): 6.5 min on 16 vCPUs (AMD EPYC).", "Together these used 12 vCPU-hours."]}}